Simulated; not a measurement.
{"formula": "DyMoO4Cl", "space_group": "C2/m", "property": "point defect", "of": {"defect": "Cl vacancy"}, "method": {"name": "r²SCAN supercell at one k-point, searched from several starting structures in PBEsol, corrected for its size, and set against HSE06's band edges", "program": "VASP 6.6.1, with our DFT code for the band edges and the permittivity, and pydefect 0.10.1 for the correction", "known_error": "Seven anion vacancies' levels were 0.6 eV from measured ones on average; formation energies were 0.5 eV off for Schottky and Frenkel pairs, nearly all in halides, and a like calculation of neutral oxygen vacancies was 0.8 eV off."}, "notes": ["Charges from +1 to −1 were calculated, in a supercell of 56 atoms whose images lie 9.9 Å apart. There, at one mean-value k-point, away from Γ, VASP relaxed five defect structures with PBEsol, and then, with r²SCAN, the best at each charge that the defect held. A relaxation stops, often at its first step in the second functional, once it is predicted to gain under 4 meV more in the first or 8 meV in the second, and that gain is counted. One that runs out of steps may have up to 50 meV left. The size correction (after Kumagai and Oba) uses a static permittivity of 8.2 to 9.9 by axis.", "Aligned by the mean electrostatic potential, HSE06's valence-band top lies 0.52 eV below r²SCAN's, and its conduction-band bottom 0.34 eV above r²SCAN's, whose gap is 2.95 eV with the supercell's settings. The 4f electrons of Dy are held in the core, so any band edge, level or trapping that they would bring is left out. Unless it is said below, a deep level stays put while those edges move, so its depth changes by that edge's shift.", "The competing phases have Dy only as trivalent, so a real phase with another valence could raise the defect's least cost.", "In such a compound of Mo, HSE06's gap may be too wide as well as too narrow, and the levels' depths err with it. The edges' error also passes into the formation energies of charged states, and of those with a shallow or localised carrier.", "The remaining notes are on the crystal's structure and ground state.", "Dy is calculated as trivalent, with its 4f electrons held in the core, so their moment and levels are left out. Its PAW file is pslibrary's, regenerated with an added f projector that was set by agreement with VASP.", "The gap in r²SCAN is usually too narrow, but the 4f levels that are left out, above all Pr's and Tb's, can really lie inside a wide gap, and make the real one narrower still."], "values": {"host_band_gap_eV": 3.8, "stable_charges": [1, 0], "further_charges_may_be_stable": true, "transition_levels": [{"charges": "+1/0", "above_valence_band_eV": 2.51, "below_conduction_band_eV": 1.29, "kind": "electron localised at the defect"}], "formation_energy_with_fermi_level_at_valence_band_top_eV": {"+1": -1.97, "0": 0.54}, "formation_energy_with_fermi_level_in_mid_gap_eV": -0.07, "growth_for_these_energies": {"favours_the_defect": "most", "chemical_potentials_from_elements_at_0_K_eV": {"Cl": -1.54}, "in_equilibrium_with": ["solid MoO₂ from the Materials Project", "solid Dy₂MoO₆ from the Materials Project"]}, "opposite_growth": {"chemical_potentials_from_elements_at_0_K_eV": {"Cl": -1.2}, "in_equilibrium_with": ["Cl₂ gas at 1000 K and 1 bar"], "adds_to_formation_energy_eV": 0.34}, "unpaired_electrons": {"+1": 0, "0": 1}, "capture_of_a_carrier": {"charge_before": 0, "captures": "hole", "zero_phonon_line_eV": 2.51, "relaxation_energy_eV": 1.18, "mean_phonon_energy_meV": 74, "huang_rhys_factor": 15.9, "classical_barrier_to_nonradiative_capture_eV": 0.37, "emission_peak_if_radiative_eV": 1.33, "emission_width_at_300_K_eV": 0.74}}, "structure": {"cell": {"a": 10.223, "b": 7.224, "c": 6.82, "beta": 107.25}, "sites": [["Dy", "4i", 0.2229, 0, 0.1105], ["Mo", "4i", 0.3625, 0, 0.7315], ["O", "4i", 0.2953, 0, 0.4654], ["O", "4i", 0.4584, 0, 0.2007], ["O", "8j", 0.1997, 0.3106, 0.1529], ["Cl", "4i", 0.0092, 0, 0.7636]], "relaxed_in": "r²SCAN", "starting_structure": "a calculated one from the Materials Project"}, "ground_state": {"method": "r²SCAN", "program": "our DFT code", "energy_above_hull_meV_per_atom": 0, "magnetic_order_without_4f_moments": "none"}, "notes_on_the_results": {"notes": ["At the level (+1/0) the electron is localised on a single Mo (one with 4 O neighbours). Its energy is taken from the orbital that it fills, in the distorted cell with that orbital empty, since r²SCAN would spread it out, and moves with the conduction-band bottom from r²SCAN to HSE06. It isn't known whether the defect can turn negative, since no starting structure put a second electron into the first one's distortion.", "At a charge of +1, its 2 nearest Dy (at first 2.70 to 2.75 Å away) move about 0.2 Å outwards, its 5 nearest O (at first 3.04 to 3.26 Å away) move about 0.1 Å inwards, and its nearest Cl (at first 3.29 Å away) moves about 0.55 Å inwards. At a charge of 0 the defect has the localised electron. 69% of its orbital is on one Mo, with 15% in all on two O nearby. The Mo's 4 bonds to O, of 1.73 to 1.79 Å, lengthen by between 0.02 and 0.10 Å.", "At a charge of 0 the defect can capture a hole from the valence-band top, which frees 2.51 eV. The atoms then move, by 2.7 amu^½ Å in mass-weighted distance, and give 1.18 eV to phonons, so the emission peaks at 1.33 eV. Of that relaxation, 0.34 eV is the correction for the cell's size, mostly for the ions' polarisation beyond it. The motion and its forces are only those within the cell. By the forces that set off that motion, the phonons' mean energy is 74 meV, and so the Huang–Rhys factor is 16. That makes the band 0.70 eV wide at half its height in the cold, and 0.74 eV at 300 K. The two states' parabolas cross 0.37 eV up, which is the classical barrier to capture without light. Any error in HSE06's gap passes into these energies. Stiff modes rule the phonons' mean energy, so the Huang–Rhys factor is a lower bound. The hole is taken from its band's edge, though by this method it first traps itself in this crystal, by 0.85 eV, which would lower the zero-phonon line by as much. In our tests in GaN, this method's emission peaks were 0.15 to 0.9 eV too low.", "By this method an electron also traps itself in the perfect crystal, by 0.74 eV, so no more than the rest of its depth binds it to the defect.", "Cl₂ and O₂ are taken as no richer than at 1000 K and 1 bar, and all else is at 0 K. With the Fermi level less than 1.97 eV above the valence-band top its energy is below zero, so it would form until it had pushed the Fermi level back."]}, "run_times": {"this_property": ["Our DFT code, r²SCAN single point (14 atoms, 48 k-points): 18 s on 4 vCPUs (Intel Xeon).", "Our DFT code, HSE06 single point with band energies (14 atoms, 48 k-points, bands at 5 k-points): 2.0 min on 16 vCPUs (Intel Xeon).", "Our DFT code, r²SCAN single point with band energies (14 atoms, 84 k-points, bands at 4 k-points): 22 s on 4 vCPUs (Intel Xeon).", "Our DFT code, r²SCAN DFPT Γ-point phonons, permittivity and Born charges with their ground state (14 atoms, 48 k-points): 9.4 min on 16 vCPUs (Intel Xeon).", "pydefect, finite-size charge corrections, 11 runs: 2 to 3 s each on 4 vCPUs, summing to 24 s.", "Its runs, timed or not, include those on the perfect crystal, and any on an element, but not those behind its hull of competing phases."]}}